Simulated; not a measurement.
{"formula": "TlMn2OsO8", "space_group": "Cmmm", "property": "band gap", "method": {"name": "HSE06, without phonons or spin–orbit coupling", "program": "dft", "known_error": "In our tests HSE06 left no gap in two magnets that are measured to have one of about 1 eV or more."}, "notes": ["The calculation keeps the crystal's symmetry, so it could miss a gap that needs orbitals or charges to order, or atoms to pair.", "Spin–orbit coupling, which is left out, can open a gap in a partly filled 4d or 5d shell.", "An atomic sphere holds only a third to three quarters of a 4d or 5d ion's spin.", "The remaining notes are on the crystal's structure and ground state.", "The magnetic orders were compared without spin–orbit coupling, which is strong on Os, and can change which is lowest.", "r²SCAN+U can choose the wrong magnetic order, or give one to a crystal that really has none."], "caution": "Some of these results are doubtful; see the notes after them.", "structure": {"cell": {"a": 6.433, "b": 6.412, "c": 6.464}, "sites": [["Tl", "2a", 0, 0, 0], ["Mn", "4l", 0, 0.5, 0.2555], ["Os", "2d", 0, 0, 0.5], ["O", "4g", 0.3249, 0, 0], ["O", "4h", 0.2943, 0, 0.5], ["O", "8n", 0, 0.2052, 0.2863]], "relaxed_in": "r²SCAN+U (U = 1.7 eV on Mn)", "starting_structure": "a calculated one from the Alexandria database"}, "values": {"band_gap_eV": 0.0, "sizes_of_the_largest_moments_within_atomic_spheres_μB": {"Mn": 3.11, "Os": 0.72, "O": 0.13}}, "ground_state": {"method": "r²SCAN+U", "program": "dft", "energy_above_hull_meV_per_atom": 121, "band_gap_eV": 0.0, "band_gap_with_spin_orbit_eV": 0.0, "magnetic_order": "antiferromagnetic"}, "notes_on_the_results": {"notes": ["Those differ slightly, which adds to the error of any difference between the runs, and can by itself fail a check.", "The remaining notes are on the crystal's structure and ground state.", "The crystal comes out as a metal with its U, which suits insulators: a U favours moments, and an order of charges or orbitals that would open a gap can be missed."]}, "run_times": {"this_property": ["HSE06 single point with band energies (24 atoms, 54 k-points, bands at 10 k-points, spin-polarised): 14 min on 16 vCPUs (Intel Xeon).", "PBEsol+U single point, 5 runs (24 atoms, 3×3×3 k-mesh, spin-polarised): 8 to 24 s each on 4 vCPUs (Intel Xeon), summing to 78 s.", "PBEsol+U search for the lowest filling of the orbitals (24 atoms, 3×3×3 k-mesh, spin-polarised, light settings): 72 s on 4 vCPUs (Intel Xeon).", "HSE06 single point with band energies (24 atoms, 54 k-points, bands at 10 k-points, spin-polarised): 52 s on 16 vCPUs (AMD EPYC).", "Together these used 4.2 vCPU-hours."]}}